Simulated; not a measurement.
{"formula": "Tl2S", "space_group": "R3", "property": "relaxed structure and ground state", "method": {"name": "r²SCAN0", "program": "dft", "in_general": "The crystal is relaxed with density functional theory in a plane-wave PAW code, using r²SCAN0, a hybrid of r²SCAN with a quarter of exact exchange, with spin. DFT starts from a learned potential's guess (PET-MAD or PET-OMat) where that lies near the starting structure, and from the starting structure too where the guess goes far. A few collinear magnetic orders are tried wherever a moment survives, and the relaxation keeps the starting symmetry unless such an order lowers it. All this is at 0 K, for perfectly ordered crystals, without zero-point energy, spin–orbit coupling, a Hubbard U or long-range dispersion forces. Here r²SCAN relaxes each crystal first and searches its magnetic orders. r²SCAN0 then relaxes it again on a coarser k-mesh, and its energy is corrected to the usual mesh by the change that r²SCAN shows between the two. In HSE06, where we tested it, that leaves an error of about 2 meV per atom in an insulator, and up to 20 in a metal. Where both functionals give a crystal no moments and a gap of over 0.15 eV, and r²SCAN shows that the coarser mesh displaces its structure, that is corrected in the same way.", "caveats": ["Here k is in the reciprocal axes of the conventional cell. r²SCAN0 is meant for wide gaps. In our tests, those that it put under 5 eV were 0.8 eV too wide on average.", "Spin–orbit coupling, which is left out, may narrow this gap. In our tests on 202 insulators with thallium, pooled over methods from PBE and r²SCAN to hybrids and G₀W₀, it took 0.15 eV off the gap in the median, and up to 1.0."]}, "values": {"volume_Å3_per_atom": 31.0, "density_g_per_cm3": 7.87, "formation_energy_eV_per_atom": -0.46, "band_gap_eV": 2.05, "least_direct_gap_eV": 2.38, "magnetic_order": "none"}, "structure": {"cell": {"a": 12.258, "c": 19.295}, "sites": [["Tl", "9b", 0.086, 0.8729, 0], ["Tl", "9b", 0.1032, 0.5706, 0.991], ["Tl", "9b", 0.1005, 0.5688, 0.3223], ["Tl", "9b", 0.1994, 0.4347, 0.8401], ["Tl", "9b", 0.2124, 0.0863, 0.8295], ["Tl", "9b", 0.2147, 0.0875, 0.4975], ["S", "3a", 0, 0, 0.0968], ["S", "3a", 0, 0, 0.4026], ["S", "3a", 0, 0, 0.7315], ["S", "9b", 0.001, 0.6651, 0.1039], ["S", "9b", 0.0009, 0.3358, 0.7265]], "relaxed_in": "r²SCAN0", "starting_structure": "a measured one from the Crystallography Open Database", "before_relaxation": {"space_group": "R3", "cell": {"a": 12.15, "c": 18.19}, "sites": [["Tl", "9b", 0.0773, 0.8743, 0], ["Tl", "9b", 0.0935, 0.562, 0.9812], ["Tl", "9b", 0.0948, 0.5679, 0.3122], ["Tl", "9b", 0.1986, 0.426, 0.8494], ["Tl", "9b", 0.2045, 0.0791, 0.8298], ["Tl", "9b", 0.2066, 0.0821, 0.496], ["S", "3a", 0, 0, 0.1146], ["S", "3a", 0, 0, 0.3859], ["S", "3a", 0, 0, 0.7187], ["S", "9b", 0.0025, 0.663, 0.105], ["S", "9b", 0.0099, 0.3425, 0.7248]]}}, "measured": ["Measured at an unlisted temperature: a = 12.150 Å and c = 18.190 Å (Giester et al., Journal of Solid State Chemistry, 2002; COD 9012277). The relaxed volume is 8.0% larger. In the measured cell, the relaxed fractional coordinates put the farthest atom 0.36 Å from its measured place. One Tl atom's 2 nearest Tl in the measured crystal lie at a mean of 3.49 Å, and in the relaxed one the same atoms lie at a mean of 3.81 Å. Either the calculation or the measurement may be at fault, since published coordinates are often much less sure than the cell."], "notes_on_the_results": {"notes": ["Relaxed Tl₂S: space group R3, 27 atoms in the primitive cell, 31.00 Å³ per atom, 7.87 g/cm³", "Neighbours: Tl1, Tl2, Tl4 and Tl5 have 3 S at 2.84 to 3.04 Å and 1 Tl at 3.64 to 3.67 Å [TlS₃, with angles of 88 to 92°]. Tl3 has 3 S (1 at 2.87, 1 at 2.88 and 1 at 3.07 Å) and 2 Tl at 3.64 and 3.67 Å [TlS₃, with angles of 88, 90 and 91°]. Tl6 has 3 S (1 at 2.85, 1 at 2.93 and 1 at 2.97 Å) [TlS₃ trigonal pyramid]. S1, S2, S3 and S5 have 6 Tl at 2.84 to 3.04 Å [STl₆ octahedron, angles 75 to 105°]. S4 has 6 Tl at 2.84 to 3.07 Å [STl₆ octahedron, angles 74 to 106°].", "The strongest bonds, judged by their lengths, form layers, and the shortest contact between those is Tl–Tl at 3.81 Å.", "DFT ends in this structure both from the starting structure and from a learned potential's guess. Those two relaxations were in r²SCAN, from whose result r²SCAN0 went on.", "Formation energy: −0.460 eV per atom, from hcp Tl (space group P6_3/mmc) and orthorhombic S₈ (space group Fddd).", "Magnetism: no moments.", "r²SCAN had relaxed the crystal to 30.59 Å³ per atom.", "Band gap (r²SCAN0): 2.05 eV, indirect, from Γ to the zone-boundary point k = (0, 0.5, 1). The least direct gap is 2.38 eV, at a point near k = (0.03, 0.27, 0.41). Spin–orbit coupling, which is left out, may narrow this gap. In our tests on 202 insulators with thallium, pooled over methods from PBE and r²SCAN to hybrids and G₀W₀, it took 0.15 eV off the gap in the median, and up to 1.0. On this structure r²SCAN's gap is 1.06 eV, and its least direct gap is 1.35 eV. Here k is in the reciprocal axes of the conventional cell. r²SCAN0 is meant for wide gaps. In our tests, those that it put under 5 eV were 0.8 eV too wide on average."]}, "run_times": {"this_calculation": ["The learned potential PET-MAD, first guess at the structure, which DFT may not use (27 atoms): 13 s on 4 vCPUs (AMD EPYC).", "r²SCAN single point, 3 runs (27 atoms): from 12 s (3×3×3 k-mesh, spin-polarised) to 41 s (4×4×4 k-mesh) on 16 vCPUs (AMD EPYC), summing to 66 s.", "r²SCAN single point (27 atoms, 9 k-points): 33 s on 4 vCPUs (AMD EPYC).", "r²SCAN relaxation, 5 runs (27 atoms): from 8 s (2×2×2 k-mesh, 6 steps) to 27 s (50 k-points, 6 steps) on 16 vCPUs (AMD EPYC), summing to 89 s.", "r²SCAN0 relaxation (27 atoms, 9 k-points, 8 steps): 1.9 min on 16 vCPUs (AMD EPYC).", "r²SCAN single point with band energies, 3 runs (27 atoms, 3×3×3 k-mesh): from 24 s (bands at 39 k-points) to 55 s (bands at 68 k-points) on 16 vCPUs, summing to 1.9 min.", "r²SCAN0 single point with band energies (27 atoms, 3×3×3 k-mesh, bands at 2 k-points): 5.4 min on 32 vCPUs (Intel Xeon).", "Together these used 4.6 vCPU-hours."]}}